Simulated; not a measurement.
{"subject": "a clean grain boundary", "material": "Ta (bcc)", "boundary": "Σ9 (111)/(-1-15)[1-10] asymmetric tilt boundary", "method": "Plane-wave PAW DFT in our DFT code, at 0 K, without vibrations or spin–orbit coupling. The cell is a periodic bicrystal of 170 atoms, with two equivalent boundaries about 14 Å apart. r²SCAN relaxed its atoms (to 0.01 eV/Å, from a shaken start in place of the program's test for saddles) and its third vector, with the other two held at r²SCAN's bulk lattice. The boundary's energy is the bicrystal's excess over the perfect crystal, on the same k-points in the plane. The work of separation is the energy to part one boundary into two faces in the same repeat, so it has no plastic work and no larger reconstruction. The faces are as the cut leaves them, and may keep part of the boundary. r²SCAN relaxed the faces on a coarser mesh, and their energy is on the bicrystal's. The values in PBEsol and RPBE are single points on r²SCAN's structures, scaled evenly to each method's own bulk volume. The bicrystal's mesh has 30 k-points, a Gaussian smearing of 0.15 eV is extrapolated to none, and the smooth cutoff's middle is 450 eV in r²SCAN, 450 eV in PBEsol and 450 eV in RPBE. The search for lower electronic states was on for these energies.", "search": "Potentials only proposed the structures. 2,880 trials, many with annealing, varied the grains' slide and the boundary's number of atoms, in repeats of up to 2 coincidence cells. Most ran on the learned potential NEP89, and the learned potential PET-MAD ranked the best. The first two searches, which were independent, ended on the same energy. r²SCAN relaxed 6 candidates, and this is the lowest that ended soundly, or the simplest within 0.003 J/m² plus 0.7% of it. The cut is the weakest that the potential found among 128 flat and wavy ones, with the two weakest compared in r²SCAN.", "lab_check": "This sort missed its lab check, of clean boundaries in metals. The median of three of our higher-energy boundaries stood for a polycrystal. The energies were measured hot, and ours are at 0 K. Works of separation are unchecked.", "our_tests": "These are of samples from all our crystals. Of 62 boundaries searched again, about three times as long and from other seeds, 4 fell by 3 to 5% in energy and no other by over 1%. In 30, grains 1.7 times as thick changed the energy by 1.3% on average (at most 6.5%), and the excess volume by 0.03 Å (10% of its mean). Relaxing 13 again, with no symmetry and the program's own tolerances and test for saddles, left 12 within 0.5%, while one grain of the other transformed. On six, VASP's r²SCAN was within 3% of our DFT code's in the work of separation, and in the energy within 4%, or 0.003 J/m² for a twin of 0.02.", "doubts": ["Some of these results are doubtful; see the notes after them."], "geometry": {"disorientation_deg": 38.9, "lower_grain's_directions": {"x": "[1-10]", "y": "[11-2]"}, "r²SCAN_lattice_constants_A": [3.305, 3.305, 3.305], "in_series": ["the misorientation of the (114) twin, on other planes through [1-10], at 35.3° (the plane's inclination to (114))"]}, "boundary_energy_J_m2": {"r²SCAN": 1.401, "PBEsol": 1.456, "RPBE": 1.293}, "work_of_separation_J_m2": {"r²SCAN": 4.42, "PBEsol": 4.5, "RPBE": 3.78}, "agreement": "The methods agree on the sign of the boundary's energy, and span 12% of r²SCAN's value. The methods agree on the sign of the work of separation, and span 16% of r²SCAN's value.", "r²SCAN_plain_faces": {"about": "r²SCAN relaxed the perfect crystal's slab, 14 Å thick or more and in its smallest repeat, at the flat cut on this plane that the potential found weakest. Where the grains' planes differ, it's the mean of their two slabs. The work to those faces is the work of that cleaving less the boundary's energy.", "work_of_cleaving_the_perfect_crystal_J_m2": 5.83, "work_of_separation_to_those_faces_J_m2": 4.43}, "r²SCAN_form": {"about": "A bond joins atoms within 3.99 Å. An atom is disturbed if its nearest shells, of twelve or more atoms, lie, as a root mean square, over a tenth of the shortest bond from their places in either grain. A hole's radius is the distance from its middle to the nearest nucleus. Counts are for one boundary.", "excess_volume_A3_per_A2": 0.21, "repeat_in_coincidence_cells": 2, "repeat's_area_A2": 113.5, "the_boundary's_plane_is": "no mirror or glide plane", "disturbed_atoms_per_nm2": 39.6, "net_bonds_missing_per_nm2": 8.8, "bonds_cut_in_separation_per_nm2": 53.7, "shortest_distances_A": {"bicrystal": {"Ta–Ta": 2.54}, "bulk": {"Ta–Ta": 2.86}}, "roomiest_hole's_radius_A": {"bicrystal": 2.23, "bulk": 1.85}}, "r²SCAN_sites": {"about": "The 12 most disturbed of the boundary's unlike sites, and then the bulk's.", "columns": ["element", "height_over_the_boundary_A", "in_each_repeat", "bonds", "shortest_bond_A", "mean_bond_A", "voronoi_volume_A3", "bader_charge_e"], "rows": [["Ta", -0.03, 1, 12, 2.73, 2.99, 18.6, 0.02], ["Ta", -0.1, 1, 14, 2.74, 3.09, 18.3, -0.05], ["Ta", -0.1, 1, 14, 2.72, 3.08, 18.4, 0.02], ["Ta", -0.29, 1, 13, 2.6, 3.08, 18.9, -0.15], ["Ta", 1.31, 1, 14, 2.84, 3.13, 19.9, 0.17], ["Ta", 1.36, 1, 12, 2.72, 2.99, 18.8, 0.04], ["Ta", 1.33, 1, 14, 2.76, 3.11, 19.5, 0.19], ["Ta", -0.24, 1, 17, 2.85, 3.28, 21.0, 0.43], ["Ta", -0.06, 1, 12, 2.73, 2.92, 17.1, -0.17], ["Ta", -0.26, 1, 13, 2.6, 3.03, 17.6, -0.21], ["Ta", 0.17, 1, 13, 2.72, 3.07, 18.2, -0.19], ["Ta", 2.52, 1, 16, 2.89, 3.22, 20.4, 0.36], ["Ta", "bulk", null, 14, 2.86, 3.05, 18.0, 0.0]]}, "r²SCAN_other_forms": [{"repeat_in_coincidence_cells": 2, "boundary_energy_J_m2": 1.414, "excess_volume_A3_per_A2": 0.21}, {"repeat_in_coincidence_cells": 2, "boundary_energy_J_m2": 1.472, "excess_volume_A3_per_A2": 0.21}], "r²SCAN_structure": {"about": "The relaxed bicrystal, in Cartesian Å. One boundary lies at z = 13.73, and the other at about 0.", "cell": [[9.347, 0.0, 0.0], [-2.337, 12.143, 0.0], [-2.513, 1.776, 27.456]], "atoms": ["Ta 4.45 9.28 0.04", "Ta 6.01 11.53 0.07", "Ta 0.50 1.74 0.11", "Ta 6.68 1.73 0.11", "Ta 5.76 4.54 0.24", "Ta -1.53 8.99 0.25", "Ta 1.31 4.58 0.26", "Ta 3.40 6.74 0.26", "Ta 1.53 9.78 0.29", "Ta 3.58 0.53 0.81", "Ta 3.53 3.39 1.57", "Ta 8.22 3.52 1.62", "Ta 5.84 7.28 1.68", "Ta 3.56 11.45 1.70", "Ta -1.06 11.47 1.72", "Ta 1.02 7.37 1.73", "Ta 5.93 10.04 2.51", "Ta -1.20 6.08 2.62", "Ta 5.76 2.11 2.66", "Ta 1.32 2.11 2.68", "Ta 3.50 5.90 2.72", "Ta 1.14 10.18 2.83", "Ta 8.22 0.75 2.90", "Ta 3.49 8.70 3.07", "Ta -1.19 8.74 3.50", "Ta 1.11 4.76 3.50", "Ta 5.92 4.74 3.54", "Ta 3.54 0.67 3.65", "Ta 3.58 11.44 4.48", "Ta 8.21 3.33 4.48", "Ta 5.81 7.44 4.50", "Ta 1.18 7.43 4.52", "Ta -1.21 11.49 4.53", "Ta 3.52 3.38 4.55", "Ta 5.87 10.09 5.39", "Ta -1.17 6.08 5.45", "Ta 5.86 2.02 5.45", "Ta 3.51 6.05 5.46", "Ta 1.19 2.05 5.48", "Ta 1.14 10.13 5.51", "Ta 3.52 8.76 6.26", "Ta 8.21 0.65 6.26", "Ta 1.17 4.73 6.38", "Ta -1.20 8.79 6.39", "Ta 5.86 4.71 6.41", "Ta 3.49 0.70 6.44", "Ta 3.52 11.45 7.29", "Ta 1.15 7.43 7.32", "Ta -1.14 3.36 7.34", "Ta 5.84 7.41 7.35", "Ta -1.20 11.50 7.47", "Ta 3.49 3.38 7.48", "Ta 5.87 2.01 8.23", "Ta 5.82 10.10 8.26", "Ta 3.50 6.09 8.27", "Ta -1.17 6.07 8.29", "Ta 1.15 10.12 8.29", "Ta 1.14 2.05 8.34", "Ta 3.49 8.76 9.18", "Ta 8.22 0.66 9.21", "Ta 5.83 4.72 9.21", "Ta 1.20 4.71 9.24", "Ta -1.20 8.82 9.25", "Ta 3.43 0.70 9.25", "Ta 3.47 11.47 10.08", "Ta 1.09 7.40 10.20", "Ta 5.90 7.38 10.23", "Ta -1.15 3.41 10.24", "Ta 3.52 3.45 10.66", "Ta -1.21 11.39 10.83", "Ta 5.88 1.96 10.90", "Ta 3.51 6.24 11.01", "Ta 5.69 10.04 11.06", "Ta 1.25 10.03 11.07", "Ta -1.14 6.07 11.11", "Ta 1.08 2.10 11.22", "Ta 5.99 4.77 12.00", "Ta 5.74 12.81 12.02", "Ta 1.11 12.83 12.03", "Ta 1.17 4.87 12.05", "Ta -1.21 8.62 12.11", "Ta 3.48 8.76 12.17", "Ta 3.43 11.61 12.92", "Ta 5.48 2.36 13.44", "Ta 3.61 5.40 13.47", "Ta 5.70 7.56 13.47", "Ta -0.81 3.15 13.49", "Ta 1.25 7.60 13.49", "Ta 0.33 10.41 13.62", "Ta -2.84 10.40 13.63", "Ta -1.34 12.76 13.66", "Ta 2.56 2.86 13.70", "Ta -1.16 5.95 13.90", "Ta 3.41 9.86 14.76", "Ta 5.85 4.88 14.87", "Ta 1.17 4.94 14.93", "Ta 5.38 12.59 15.04", "Ta 1.37 12.53 15.06", "Ta -1.24 8.39 15.08", "Ta 3.43 7.23 15.54", "Ta 0.95 2.22 15.94", "Ta 5.78 2.28 16.06", "Ta 1.09 9.53 16.19", "Ta 5.76 9.54 16.19", "Ta -1.27 11.41 16.24", "Ta -1.22 4.37 16.40", "Ta 3.45 4.47 16.40", "Ta 3.41 11.64 16.92", "Ta 5.95 6.79 16.94", "Ta 0.92 6.80 16.97", "Ta 3.36 1.79 17.47", "Ta -1.24 1.75 17.54", "Ta 3.41 8.96 17.75", "Ta -1.25 9.00 17.83", "Ta 1.08 4.10 18.04", "Ta 5.76 4.14 18.07", "Ta 1.03 11.27 18.38", "Ta -3.55 11.24 18.39", "Ta 3.42 6.29 18.62", "Ta -1.25 6.28 18.71", "Ta 1.09 1.31 18.96", "Ta 5.73 1.34 19.05", "Ta 5.74 8.52 19.28", "Ta 1.10 8.53 19.32", "Ta 3.40 3.61 19.60", "Ta -1.25 3.61 19.64", "Ta 3.41 10.76 19.99", "Ta -1.25 10.77 20.00", "Ta 5.76 5.84 20.27", "Ta 1.08 5.86 20.30", "Ta 1.08 13.03 20.59", "Ta -3.59 13.03 20.59", "Ta 3.42 8.06 20.89", "Ta -1.26 8.08 20.92", "Ta 5.75 3.15 21.19", "Ta 1.09 3.16 21.20", "Ta -3.60 10.31 21.55", "Ta 1.09 10.31 21.59", "Ta 3.40 5.39 21.87", "Ta -1.24 5.39 21.91", "Ta -1.23 12.58 22.14", "Ta 3.41 12.61 22.23", "Ta 5.75 7.64 22.48", "Ta 1.08 7.63 22.57", "Ta -1.30 2.68 22.80", "Ta 3.47 2.65 22.81", "Ta -1.26 9.78 23.12", "Ta 3.42 9.82 23.15", "Ta 5.75 4.92 23.36", "Ta 1.09 4.96 23.44", "Ta -3.61 12.17 23.65", "Ta 1.13 12.12 23.72", "Ta 3.58 7.12 24.22", "Ta -1.45 7.13 24.25", "Ta 1.09 2.28 24.27", "Ta 1.05 9.45 24.79", "Ta -3.63 9.55 24.79", "Ta 5.77 2.50 24.95", "Ta -1.26 4.38 25.00", "Ta 3.41 4.39 25.00", "Ta -1.28 11.64 25.13", "Ta 3.55 11.70 25.25", "Ta 1.07 6.69 25.65", "Ta 5.74 5.53 26.11", "Ta 0.79 13.53 26.13", "Ta -3.22 13.47 26.15", "Ta 3.33 8.98 26.26", "Ta -1.35 9.04 26.32", "Ta 1.09 4.06 26.43", "Ta 5.65 7.97 27.29"]}, "notes_on_the_results": {"doubts": ["The grains are distorted even in their middles (an atom's neighbours lie up to 0.21 Å from their places), so the two boundaries interact. ", "Its other forms may differ from it only in their grains' thickness.", "In r²SCAN the cleaved cell is spin-polarised."]}, "run_times": ["search for the boundary's low forms, on the learned potential NEP89 (in LAMMPS) and the learned potential PET-MAD, 2 runs: 864 to 868 s each on 16 vCPUs (AMD EPYC).", "r²SCAN relaxation of the bulk, in our DFT code (1 atoms): 16 s on 16 vCPUs (AMD EPYC).", "r²SCAN relaxation of one form of the boundary, with single points of it and of the perfect crystal, in our DFT code, 3 runs (168 to 178 atoms): 1,147 to 2,432 s each on 32 vCPUs (AMD EPYC 9755, Intel Xeon).", "r²SCAN relaxation of one form of the boundary, with single points of it and of the perfect crystal, in our DFT code, 3 runs (82 to 89 atoms): 814 to 1,502 s each on 16 vCPUs (AMD EPYC, Intel Xeon).", "r²SCAN single points of the bicrystal and the perfect crystal, in our DFT code, 3 runs (168 to 178 atoms): 210 to 273 s each on one H100.", "search for the weakest cut, on the learned potential PET-MAD (170 atoms): 130 s on 16 vCPUs (Intel Xeon).", "r²SCAN relaxation and single point of the cleaved cell, in our DFT code, 3 runs (45 to 170 atoms): 113 to 864 s each on one H100.", "PBEsol relaxation of the bulk, in our DFT code (1 atoms): 15 s on 16 vCPUs (AMD EPYC).", "PBEsol single points of the bicrystal and the perfect crystal, in our DFT code (170 atoms): 127 s on one H100.", "PBEsol single point of the cleaved cell, in our DFT code (170 atoms): 85 s on one H100.", "RPBE relaxation of the bulk, in our DFT code (1 atoms): 19 s on 16 vCPUs (AMD EPYC).", "RPBE single points of the bicrystal and the perfect crystal, in our DFT code (170 atoms): 111 s on one H100.", "RPBE single point of the cleaved cell, in our DFT code (170 atoms): 85 s on one H100.", "search for the perfect crystal's weakest flat cut, on the learned potential PET-MAD (15 atoms): 31 s on 8 vCPUs (AMD EPYC).", "r²SCAN relaxation and single point of the cleaved cell, in our DFT code (15 atoms): 1,508 s on 8 vCPUs (Intel Xeon)."]}